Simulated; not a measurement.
{"formula": "Sc5Ga5Al2", "space_group": "C2/m", "property": "optical response and colour of a metal", "method": {"name": "r²SCAN", "program": "dft", "known_error": "In our tests on 21 metals, its reflectance near 633 nm missed the measured one by 4 percentage points in the median, but by 19 to 28 in copper, TiN and AuAl₂, and in an earlier test by 38 in VN."}, "notes": ["The spectrum is that of independent particles, without local fields or spin–orbit coupling. The free electrons' damping isn't calculated, but taken as 0.1 eV. The transitions between bands are smeared by 0.1 eV, and their lifetimes, which would smooth peaks and dips, are left out.", "A reflectance is a flat surface's at normal incidence, and the colour is that of its mirror reflection in daylight. They and ε are means over polarisations. The film is free-standing and has that mean ε, and the sunlight is AM1.5G. The sphere is far smaller than the wavelength, and a value for a range is a mean over photon energy.", "The lowest plasmon is taken as the first energy at which ε₁ rises through zero with an ε₂ under 2, or under 5 if that zero is sharp. The strongest peak of energy loss can lie far higher. Over 8 eV ε₁ often grazes zero, so the plasmon can be many eV wide, and another zero could have counted. Its energy hasn't been tested against measurement."], "values": {"unscreened_plasma_energy_of_free_electrons_eV": 2.9, "least_unscreened_plasma_energy_over_polarisations_eV": 2.54, "polarisation_of_plasmon_and_onset": "in the direction in which the crystal conducts best", "lowest_plasmon_eV": 14.56, "interband_onset_eV": null, "reflectance_percent": {"450 nm": 50, "550 nm": 51, "633 nm": 53, "650 nm": 53}, "permittivity_at_633_nm": {"ε1": 1.1, "ε2": 20}, "interband_ε2": {"0.5 eV": 69, "0.75 eV": 50, "1 eV": 37, "1.25 eV": 27, "1.5 eV": 21, "2 eV": 19, "3 eV": 15, "5 eV": 11}, "colour_CIELAB": {"L*": 77, "a*": 1, "b*": 2, "C*": 2}, "sunlight_absorbed_by_an_opaque_piece_percent": 44, "daylight_through_a_10_nm_film_percent": 25, "width_of_hyperbolic_range_eV": 0.0, "absorption_of_a_small_sphere_in_water_um2_per_um3": {"400 to 700 nm": 14, "700 to 1350 nm": 5.6}, "mean_interband_ε2_from_800_to_2500_nm": 38}, "structure": {"cell": {"a": 14.359, "b": 4.302, "c": 9.149, "beta": 127.96}, "sites": [["Sc", "2a", 0, 0, 0], ["Sc", "4i", 0.1029, 0, 0.4194], ["Sc", "4i", 0.1767, 0, 0.8285], ["Ga", "2d", 0, 0.5, 0.5], ["Ga", "4i", 0.2638, 0, 0.319], ["Ga", "4i", 0.4387, 0, 0.1434], ["Al", "4i", 0.3484, 0, 0.7443]], "relaxed_in": "r²SCAN", "starting_structure": "a calculated one from the Alexandria database"}, "ground_state": {"method": "r²SCAN", "program": "dft", "energy_above_hull_meV_per_atom": 73, "magnetic_order": "none"}, "notes_on_the_results": {"notes": ["The free electrons' plasma energy is 2.90 eV (3.4 at 3° from c, 2.7 nearly perpendicular to the bc plane and 2.5 along b). The plasmon is given for light polarised in the direction in which the crystal conducts best. With the transitions between bands, the lowest plasmon lies at 14.56 eV, where that polarisation's ε₁ rises through zero and ε₂, with the free electrons' part, is 0.16.", "For light polarised in the direction in which the crystal conducts best, the ε₂ of the transitions between bands is already over 1 at 0.3 eV, the lowest energy that is looked at, so no onset is given. A clear window, in which it stays under 1 just above the plasmon, is looked for only where the plasmon lies under 5 eV.", "At 633 nm, by axis, ε is −5.6 + 21i at 15° from c, 2.5 + 20i at 23° from a and 6.4 + 18i along b. Depending on the polarisation, the reflectance runs from 48 to 59%, a contrast of 12 points by the unrounded values.", "The absorption of a small sphere of it in water has no strong, clear peak between 0.5 and 5 eV, but rises to 50 μm² per μm³ by 5 eV. The sphere's plasmon needs ε₁ near −3.5 and a small ε₂.", "From 0.66 eV to 3.79 eV, ε₁ is negative for one polarisation and positive for another. But to count as hyperbolic it has to be larger in size than ε₂ in both, and no such range is 0.05 eV wide. Within that stretch it comes nearest at 1.92 eV, where ε is −5.9 + 22i at 14° from c and 6.5 + 18i along b."]}, "run_times": {"this_property": ["r²SCAN single point with independent-particle optics (12 atoms, 288 k-points, 154 bands, k·p interpolation between the k-points): 53 s on 16 vCPUs (AMD EPYC)."]}}